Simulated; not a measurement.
{"formula": "Sr2TiIrO6", "space_group": "C2/m", "property": "Mössbauer parameters", "of": {"nucleus": "193Ir"}, "method": {"name": "r²SCAN", "program": "dft", "known_error": "These runs use the DFT code's usual PAW data, as the ground state did."}, "notes": ["The hyperfine field rests on the calculated magnetic order, leaves out its orbital and dipolar parts, which can be as large, and isn't given as a value. It has hardly been tested at this nucleus, and may be several times off.", "Spin–orbit coupling is left out, which can move the gradients at and beside Ir. In our tests it moved some heavy elements' by next to nothing, and Bi's in Bi₂Se₃ by over half.", "The gradients are those of the magnetic state, whose order, uneven filling of the orbitals or slight distortion can give a site a gradient or an asymmetry that the structure's symmetry forbids.", "The gradient at Ir depends on how its open d shell is filled, which spin–orbit coupling, left out here, can change. In our tests on four salts of Fe with nearly degenerate d orbitals, the splittings were mostly 1.6 to 3 times too large.", "The remaining notes are on the crystal's structure and ground state.", "Without a U, r²SCAN can turn an insulating oxide or halide with moments into a metal.", "r²SCAN can give a metal moments that are too large, or that the real one lacks, and can choose the wrong order."], "caution": "Some of these results are doubtful; see the notes after them.", "values": {"sites": {"Ir": {"isomer_shift_mm_per_s": -0.98, "quadrupole_splitting_mm_per_s": 0.08, "contact_hyperfine_field_T": null}}}, "structure": {"cell": {"a": 9.602, "b": 5.538, "c": 5.563, "beta": 125.4}, "sites": [["Sr", "4i", 0.2498, 0, 0.7505], ["Ti", "2a", 0, 0, 0], ["Ir", "2d", 0, 0.5, 0.5], ["O", "4i", 0.2474, 0, 0.2802], ["O", "8j", 0.0167, 0.2477, 0.7695]], "relaxed_in": "r²SCAN", "starting_structure": "a calculated one, made by putting other elements into a structure from the Materials Project or the Crystallography Open Database and relaxing it with the learned potential PET-OMat"}, "ground_state": {"method": "r²SCAN", "program": "dft", "energy_above_hull_meV_per_atom": 0, "magnetic_order": "ferromagnetic"}, "notes_on_the_results": {"notes": ["The parameters are for atoms at rest. Velocities are for the γ ray of 73 keV. The splitting has the sign of eQVzz, for the ground level's tabulated quadrupole moment Q of +751 mb (Stone, IAEA, INDC(NDS)-0833, 2021).", "At Ir, a coarser mesh of k-points changes the quadrupole splitting by 0.03 mm/s.", "So its gradient, in 10²¹ V/m², isn't given as a value: Vzz = +0.49 at 38° to its shortest bond (to O) and η = 0.25.", "At Ir the calculation gives a contact hyperfine field of −29.0 T, counted as positive along the crystal's net spin moment.", "By Löwdin's projections in the DFT code, Ir's d orbitals hold 7.00 electrons, and dxy + dx²−y² − (dxz + dyz)/2 − dz² is +0.01, with z along the axis of Vzz. These counts move charge from anions to cations, so they compare only between sites with like neighbours, and to about 0.03 electron. A positive imbalance makes Vzz more positive, but uneven p orbitals, which aren't counted, often outweigh it.", "The isomer shift is against Ir metal, from the density at the nucleus by a straight line that is fitted to the measured shifts of 7 sites. So few sites make the known error itself unsure, and five of them are complex ions, which we calculated in salts of our own choice.", "The remaining notes are on the crystal's structure and ground state.", "The crystal's relaxation began in space group P-1 with 10 atoms in the primitive cell, and ended within 0.03 Å of the higher symmetry of space group C2/m."]}, "run_times": {"this_property": ["r²SCAN single point with electric field gradients (10 atoms, 15×15×15 k-mesh, spin-polarised): 6.3 min on 16 vCPUs (Intel Xeon).", "r²SCAN single point with electric field gradients on a coarser k-mesh as a check (10 atoms, 12×12×12 k-mesh, spin-polarised): 2.2 min on 16 vCPUs (Intel Xeon).", "r²SCAN single point (10 atoms, 960 k-points, spin-polarised): 62 s on 16 vCPUs (AMD EPYC).", "Together these used 2.6 vCPU-hours."]}}